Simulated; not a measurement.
{"formula": "BaMg6", "space_group": "Pnma", "property": "orbital make-up of the electronic states", "method": {"name": "r²SCAN, with Löwdin's projections of the states", "program": "our DFT code", "known_error": "In our tests on 61 crystals, our DFT code and VASP agreed within 0.05 eV on a centre and 1 point on a share nine times in ten, but another choice of orbitals often changes a share by 10 to 60% of itself, and typically moves a centre by 0.1 eV, or by 0.3 for an early metal's d and 0.7 for a metal's p."}, "notes": ["Our DFT code projects the states on free atoms' orbitals, made orthogonal by Löwdin's method, and our own script averages over energy, so counts and shares are approximate.", "A shell's centre is the mean energy of the middle 80% of its filled states, over all its element's atoms, and its marks are the means around their 10% and 90% points. Its count includes its share of the bonds, so a formally empty shell has one too.", "Energies are from the Fermi level, and states are counted down to −17 eV. A shell may have gaps between its marks, so its centre is a mean and needn't be a level. Weight in a distant band can pull a mark far out, and the centre too.", "Densities of states are of both spins, and are converged to about 5%, except beside narrow peaks and in dips. Those at the Fermi level are averaged over about 0.1 eV, so beside a steep edge they take in its tail.", "The empty d shell of Ba is projected on for the shares, and not for the counts.", "The d shell of Ba is wide enough to take in part of the neighbours' states, so its weight at the Fermi level can be too high.", "These states are calculated without spin–orbit coupling, which would split Ba 5p."], "caution": "Some of these results are doubtful; see the notes after them.", "structure": {"cell": {"a": 10.032, "b": 6.082, "c": 12.764}, "sites": [["Ba", "4c", 0.2422, 0.25, 0.06], ["Mg", "4c", 0.0867, 0.25, 0.5184], ["Mg", "4c", 0.1868, 0.25, 0.7507], ["Mg", "4c", 0.3586, 0.25, 0.3559], ["Mg", "4c", 0.4435, 0.25, 0.5935], ["Mg", "8d", 0.0662, 0.0069, 0.3092]], "relaxed_in": "r²SCAN", "starting_structure": "a calculated one from the Alexandria database"}, "values": {"filled_shells": {"Ba 5p": {"electrons_per_atom": 6.0, "centre_eV": -13.96, "lower_mark_eV": -14.0, "upper_mark_eV": -13.9}}, "states_at_the_fermi_level_per_eV_per_atom": 0.45, "mean_states_per_eV_per_atom_in_ranges_from_the_fermi_level": {"−1.5 to 0 eV": 0.49, "−0.3 to 0 eV": 0.45, "0 to 0.3 eV": 0.5, "0 to 1.5 eV": 0.52}, "shares_at_the_fermi_level_percent": {"Ba 5d": 34, "the rest": 66}, "states_at_the_fermi_level_per_eV_per_atom_of_its_element": {"Ba 5d": 1.06}}, "ground_state": {"method": "r²SCAN", "program": "our DFT code", "energy_above_hull_meV_per_atom": 28, "magnetic_order": "none"}, "notes_on_the_results": {"notes": ["Within 1.5 eV of the Fermi level the density of states, per eV and atom and averaged over about 0.1 eV, is highest (0.70) at +1.40 eV. Within 1.5 eV of the Fermi level it is lowest (0.33) at +0.60 eV.", "The rest of the states lies in shells that aren't named, such as most elements' outer s, or in no orbital, as between the atoms. At the Fermi level it is so large that the named shells are a poor description. Most metals' empty p shells aren't projected on, so their neighbours' counts and shares take in part of that weight."]}, "run_times": {"this_property": ["Our DFT code, r²SCAN single point with density of states, 2 runs (28 atoms, 72 k-points, 462-point k-mesh for the density of states): 3.1 to 3.6 min each on 16 vCPUs (Intel Xeon).", "Of these, the runs added for the analysis of the shells (methods run: r²SCAN) used 58 vCPU-minutes.", "Of these, the runs added for the analysis of the Fermi level (methods run: r²SCAN) used 50 vCPU-minutes.", "A calculation may also rest on runs that weren't added for it."]}}